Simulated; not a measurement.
{"formula": "Sc2Te3", "space_group": "Fdd2", "property": "effective masses", "method": {"name": "r²SCAN+rVV10 without spin–orbit coupling or phonons, as the bare bands' conductivity masses, averaged over each edge's carriers at 300 K", "program": "The DFT code and BoltzTraP2 26.3.1", "known_error": "In our tests against HSE06 with spin–orbit coupling, r²SCAN's mean masses were 8% off for the electrons of 12 semiconductors and 13% off for the holes of nine, which were mostly too light."}, "notes": ["A carrier's mass is the harmonic mean over directions.", "The distance to the next band is the least at one k-point, among the states within 0.1 eV of the edge.", "Spin–orbit coupling on its heavy atoms can change the masses markedly.", "Coordinates of k are in the reciprocal axes of the conventional cell.", "The remaining notes are on the crystal's structure and ground state.", "Without spin–orbit coupling, a narrow gap in r²SCAN+rVV10 of a compound of Sb, Te, Hg or Tl can be too wide as well as too narrow.", "With spin–orbit coupling a gap in r²SCAN+rVV10 is usually too narrow, so it needn't be nearer the real one than the gap without."], "caution": "Some of these results are doubtful; see the notes after them.", "structure": {"cell": {"a": 11.969, "b": 12.85, "c": 7.962}, "sites": [["Sc", "16b", 0.0473, 0.1323, 0], ["Te", "8a", 0, 0, 0.6984], ["Te", "16b", 0.0773, 0.1983, 0.351]], "relaxed_in": "r²SCAN+rVV10", "starting_structure": "a calculated one from the Alexandria database"}, "values": {"electron_mass_mₑ": 0.9, "electron_masses_by_direction_mₑ": {"along a": 0.43, "along c": 1.2, "along b": 6.2}, "electron_density_of_states_mass_mₑ": 4.4, "effective_density_of_conduction_states_at_300_K_per_cm3": 2.3e+20, "conduction_bottom_at": "near k = (0.46, 0.06, 0.51)", "distance_to_the_next_conduction_band_eV": 0.39, "hole_mass_mₑ": 0.7, "hole_masses_by_direction_mₑ": {"along c": 0.54, "along a": 0.72, "along b": 0.96}, "hole_density_of_states_mass_mₑ": 1.2, "effective_density_of_valence_states_at_300_K_per_cm3": 3.4e+19, "valence_top_at": "near k = (0.11, 0.11, 0)", "distance_to_the_next_valence_band_eV": 0.02}, "ground_state": {"method": "r²SCAN+rVV10", "program": "dft", "energy_above_hull_meV_per_atom": 96, "magnetic_order": "none"}, "notes_on_the_results": {"notes": ["HSE06 puts the conduction bottom at Γ, so the electrons' masses may differ from these.", "HSE06 puts the valence top at Γ, so the holes' masses may differ from these.", "The remaining notes are on the crystal's structure and ground state.", "The crystal lies 96 meV per atom above another structure of this formula, a measured one (COD 9008008) in space group Fddd."]}, "run_times": {"this_property": ["r²SCAN+rVV10 single point with band energies, 6 runs (10 atoms, 72 k-points): from 12 s (bands at 42 k-points) to 86 s (bands at 320 k-points) on 16 vCPUs, summing to 4.5 min.", "r²SCAN+rVV10 single point with band energies (10 atoms, 72 k-points, bands at 2 k-points): 22 s on 4 vCPUs (Intel Xeon).", "BoltzTraP2, band interpolation and Boltzmann transport (10 atoms, 5 bands, 755 irreducible k-points): 30 s on 4 vCPUs (AMD EPYC).", "Together these used 76 vCPU-minutes."]}}